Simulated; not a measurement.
{"formula": "InGeS3", "space_group": "P-31m", "property": "surface energy and band edges", "of": {"face": "(2 -1 -1 5)", "termination": "0.5 S (out of InGeS3), with Ge0.5S1.5 (out of InGeS3) at 1.25 Å, InGe0.5S1.5 (out of InGeS3) at 2.44 Å, InGeS2.5 (out of InGeS3) at 3.60 Å and InGeS3 at 4.81 Å beneath it as cut"}, "method": {"name": "r²SCAN+rVV10 on a slab, with HSE06 for the band edges that are marked so", "program": "dft", "known_error": "In our tests on ten faces, ionisation energies were on average 0.4 eV off in HSE06 and 0.8 in r²SCAN, and up to 1.1 and 1.7 too low (MgO), and seven faces' affinities 0.3 and 0.4 eV off on average, and up to 0.9 and 1.2; the surface energy is untested."}, "notes": ["The band edges are the crystal's own, and leave out the face's states in the gap.", "Layers, chains or molecules can stay where the learned potential left them, with forces under the limit, so the outer atoms' moves are unsure.", "The cut isn't flat, but goes round some atoms.", "The cut breaks 4.3 In–S (2.67 Å) bonds per nm², for the two new faces together.", "The slab is bare and stoichiometric. A learned potential (PET-OMat) chose its cut and starting positions, from which r²SCAN+rVV10 relaxed it, with its middle held. A reconstruction may have been missed.", "The remaining notes are on the crystal's structure and ground state.", "The gap in r²SCAN+rVV10 is typically 20 to 30% too narrow, by our tests."], "caution": "Some of these results are doubtful; see the notes after them.", "values": {"surface_energy_J_per_m2": 0.42, "ionisation_energy_eV": 6.9, "electron_affinity_eV": 5.46, "ionisation_energy_hse06_eV": 7.23, "electron_affinity_hse06_eV": 5.32, "gap_at_face_eV": 0.63, "filled_surface_states_above_valence_top_eV": 0.81, "tensile_surface_stress_averaged_over_directions_N_per_m": 0.2, "outer_atoms_move_out_from_slab_middle_A": {"S": 0.95}}, "structure": {"cell": {"a": 6.298, "c": 6.549}, "sites": [["In", "2c", "1/3", "2/3", 0], ["Ge", "2e", 0, 0, 0.1782], ["S", "6k", 0.3433, 0, 0.2581]], "relaxed_in": "r²SCAN+rVV10", "starting_structure": "a calculated one from the Alexandria database", "slab": {"atoms": 140, "thickness_A": 16.9, "surface_cell": {"a": 10.91, "b": 17.9, "gamma": 72.3}}}, "ground_state": {"method": "r²SCAN+rVV10", "program": "dft", "energy_above_hull_meV_per_atom": 6, "magnetic_order": "none"}, "notes_on_the_results": {"notes": ["Relaxing moves S atoms by up to 1.3 Å, so the values are of a face that has rearranged, and may no longer end as it was cut.", "Another cut of this face gives 0.32 J/m².", "The remaining notes are on the crystal's structure and ground state.", "The crystal lies 6 meV per atom above another structure of this formula, one from our own calculations in space group R-3."]}, "run_times": {"this_property": ["The learned potential PET-OMat, first guess at the structure, which DFT may not use (10 atoms): 10 s on 4 vCPUs (AMD EPYC).", "The learned potential PET-OMat, screening and relaxations of candidate slabs, 3 runs (at most 128 atoms): from 95 s (1 face) to 3.0 min (14 faces) on 16 vCPUs, summing to 7.1 min.", "r²SCAN+rVV10 relaxation in a fixed cell, 8 runs (cell with vacuum): from 9 s (20 atoms, 9 k-points, 4 steps) to 5.4 min (140 atoms, 9 k-points, 8 steps) on 16 vCPUs (AMD EPYC), summing to 12 min.", "r²SCAN+rVV10 single point, 6 runs: from 9 s (10 atoms, 4×4×4 k-mesh) to 22 s (30 atoms, 16 k-points, cell with vacuum) on 4 vCPUs (AMD EPYC), summing to 86 s.", "r²SCAN+rVV10 single point, 10 runs: from 17 s (10 atoms, 252 k-points) to 2.3 min (140 atoms, 9 k-points, cell with vacuum) on 16 vCPUs (AMD EPYC), summing to 9.8 min.", "r²SCAN+rVV10 single point with band energies, 4 runs (cell with vacuum): from 14 s (30 atoms, 16 k-points, bands at 7 k-points) to 4.3 min (140 atoms, 9 k-points, bands at 10 k-points) on 16 vCPUs (AMD EPYC), summing to 11 min.", "r²SCAN+rVV10 single point with band energies, 2 runs (10 atoms, bands at 1 k-point): 11 s (4×4×4 k-mesh) and 12 s (81 k-points) on 4 vCPUs (AMD EPYC).", "HSE06 single point with band energies (10 atoms, 81 k-points, bands at 1 k-point): 18 s on 16 vCPUs (Intel Xeon).", "HSE06 single point (20 atoms, 4 k-points, cell with vacuum): 57 s on 16 vCPUs (AMD EPYC).", "HSE06 single point, 3 runs (2 k-points, cell with vacuum): from 25 min (60 atoms) to 1.9 h (90 atoms) on 32 vCPUs, summing to 3.2 h.", "Together these used 112 vCPU-hours.", "These runs were for 4 cuts of its faces together."]}}